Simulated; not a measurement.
{"formula": "RhPdPt2", "space_group": "R-3m", "property": "orbital make-up of the electronic states", "method": {"name": "r²SCAN, with Löwdin's projections of the states", "program": "our DFT code", "known_error": "In our tests on 61 crystals, our DFT code and VASP agreed within 0.05 eV on a centre and 1 point on a share nine times in ten, but another choice of orbitals often changes a share by 10 to 60% of itself, and typically moves a centre by 0.1 eV, or by 0.3 for an early metal's d and 0.7 for a metal's p."}, "notes": ["Our DFT code projects the states on free atoms' orbitals, made orthogonal by Löwdin's method, and our own script averages over energy, so counts and shares are approximate.", "A shell's centre is the mean energy of the middle 80% of its filled states, over all its element's atoms, and its marks are the means around their 10% and 90% points. Its count includes its share of the bonds, so a formally empty shell has one too.", "Energies are from the Fermi level, and states are counted down to −12 eV. A shell may have gaps between its marks, so its centre is a mean and needn't be a level. Weight in a distant band can pull a mark far out, and the centre too.", "Densities of states are of both spins, and are converged to about 5%, except beside narrow peaks and in dips. Those at the Fermi level are averaged over about 0.1 eV, so beside a steep edge they take in its tail.", "The rest of the states lies in shells that aren't named, such as most elements' outer s, or in no orbital, as between the atoms. Most metals' empty p shells aren't projected on, so their neighbours' counts and shares take in part of that weight.", "These states are calculated without spin–orbit coupling, which would split Pt 5d.", "The remaining notes are on the crystal's structure and ground state.", "The magnetic orders were compared without spin–orbit coupling, which is strong on Rh, and can change which is lowest.", "r²SCAN can give a metal moments that are too large, or that the real one lacks, and can choose the wrong order."], "values": {"filled_shells": {"Rh 4d": {"electrons_per_atom": 8.1, "centre_eV": -2.82, "lower_mark_eV": -5.6, "upper_mark_eV": -0.5}, "Pd 4d": {"electrons_per_atom": 9.3, "centre_eV": -2.68, "lower_mark_eV": -5.1, "upper_mark_eV": -0.6}, "Pt 5d": {"electrons_per_atom": 8.9, "centre_eV": -3.51, "lower_mark_eV": -5.9, "upper_mark_eV": -0.8}}, "states_at_the_fermi_level_per_eV_per_atom": 1.17, "mean_states_per_eV_per_atom_in_ranges_from_the_fermi_level": {"−1.5 to 0 eV": 1.4, "−0.3 to 0 eV": 1.4, "0 to 0.3 eV": 1.15, "0 to 1.5 eV": 0.67}, "shares_at_the_fermi_level_percent": {"Pt 5d": 42, "Rh 4d": 32, "Pd 4d": 20, "the rest": 5}, "states_at_the_fermi_level_per_eV_per_atom_of_its_element": {"Rh 4d": 1.51, "Pd 4d": 0.92, "Pt 5d": 0.99}}, "structure": {"cell": {"a": 2.757, "c": 27.186}, "sites": [["Rh", "3a", 0, 0, 0], ["Pd", "3b", 0, 0, 0.5], ["Pt", "6c", 0, 0, 0.2515]], "relaxed_in": "r²SCAN", "starting_structure": "a calculated one from the Alexandria database"}, "ground_state": {"method": "r²SCAN", "program": "our DFT code", "energy_above_hull_meV_per_atom": 6, "magnetic_order": "ferromagnetic"}, "notes_on_the_results": {"notes": ["Within 1.5 eV of the Fermi level the density of states, per eV and atom and averaged over about 0.1 eV, is highest (1.69) at −0.35 eV. Within 1.5 eV of the Fermi level it is lowest (0.25) at the upper end of that range."]}, "run_times": {"this_property": ["Our DFT code, r²SCAN single point with density of states (4 atoms, 15×15×15 k-mesh, 27×27×27 k-mesh for the density of states, spin-polarised): 67 s on 16 vCPUs (Intel Xeon)."]}}